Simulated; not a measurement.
{"formula": "Mn2Bi3", "space_group": "R-3c", "property": "magnetic moments under pressure", "method": {"name": "r²SCAN, from cells of slightly less and more volume with the shape and atoms relaxed, at 0 K", "program": "dft", "known_error": "In our tests of r²SCAN on three strongly magnetic metals, the net moment's fall with pressure was within 12% of the measured one in two of them, but three times too small in YFe₂, and in 29 crystals whose d ln m/d ln V was 1 or more, another meta-GGA found no magnetic order in half, and typically differed by a factor of two in the rest."}, "notes": ["r²SCAN can give V, Cr or Mn moments that are too large, or that the real metal lacks, and may then make it far too soft. In one test, on ten metals in which a third or more of the atoms were of those elements and had at least 1 μB, three bulk moduli were 24 to 43% below the measured ones, and the rest within 18%.", "The values leave out spin–orbit coupling.", "The remaining notes are on the crystal's structure and ground state.", "r²SCAN can give a metal moments that are too large, or that the real one lacks, and can choose the wrong order.", "r²SCAN's large moments on Mn made several metals' volumes over 5% too large in our tests."], "values": {"log_moment_slope_with_log_volume": 0.59, "hydrostatic_bulk_modulus_GPa": 48.4}, "structure": {"cell": {"a": 7.22, "c": 17.643}, "sites": [["Mn", "12c", 0, 0, 0.1686], ["Bi", "18e", 0.3474, 0, 0.25]], "relaxed_in": "r²SCAN", "starting_structure": "a guess, made by putting other elements into a known structure and scaling its cell"}, "ground_state": {"method": "r²SCAN", "program": "dft", "energy_above_hull_meV_per_atom": 111, "magnetic_order": "ferromagnetic"}, "notes_on_the_results": {"notes": ["With 2% less and more volume (steps of 0.02 in ln V), and the shape and atoms relaxed, in the same magnetic order, the pressure changes by +1.01 and −0.93 GPa, which is a bulk modulus of 48.4 GPa. Each 1% of volume changes a by 0.41% and c by 0.17%.", "The integral of the spin density's size, which is 1.81 μB per atom, changes by −1.19% when squeezed and by +1.17% when stretched, so d ln m/d ln V is 0.59. The net moment changes by −0.067 and +0.058 μB per formula unit."]}, "run_times": {"this_property": ["r²SCAN relaxation in a fixed cell, 5 runs (10 atoms, 7×7×7 k-mesh, spin-polarised): from 20 s to 36 s (both of those: 4 steps) on 16 vCPUs, summing to 2.2 min."]}}